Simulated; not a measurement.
{"case": "In in place of Si at the interface of SiO₂ on Si(111), abrupt model", "method": "The results below are calculated by density functional theory, and not measured. Each follows the name of its functional. The learned potential PET-MAD relaxed 259 starting structures. From its lowest, undistorted sites and displacements of the best, r²SCAN in our DFT code (PAW, 500 eV, Gaussian smearing of 0.1 eV) relaxed 36 to 0.02 eV/Å on a shifted 3×3 k-mesh, and gave the listed sites' values on 6×6. The slab has a dipole correction. Its two ends are held, at the distance that PET-MAD's relaxation or else the clean cell gave, unless r²SCAN's stress across it was over 0.3 GPa and so reset that. HSE06, also in our DFT code, ran on the whole cell at r²SCAN's structures. Its value is its difference from r²SCAN on 3×3, added to r²SCAN's. Taking that on 2×2 instead moves the energies and shifts that are given by up to 0.01 eV. For the lower density, only each region's lowest site, and any undistorted rival of a distorted one, were relaxed again by r²SCAN in a wider cell, with spin where they had it and values on 3×3. The meshes leave a change of under about 0.03 eV between the densities unresolved. A site has spin only where a moment is given. Nothing has spin–orbit coupling.", "check_against_measurements": "This method failed its check against measurements: at Si/SiO₂, r²SCAN missed six segregation energies from silicon's interior by 0.46 eV (root mean square), binding all five donors and acceptors 0.4 to 0.5 eV too weakly, and HSE06 did no better. Four energies that involve the oxide's interior put the dopant 2.5 to 4.6 eV too high there, and five potential steps missed measured changes in the band offset, mostly at unknown densities of dopant, by 1.06 eV, against 0.64 eV for guessing no change. No measurement tested the offsets themselves, which site is lowest, or any interface but SiO₂ on Si and on SiC.", "numerical_checks": "In 13 cases at insulators, r²SCAN single points in VASP came within 0.06 eV of our DFT code's for one segregation energy each and any shift, and a finer k-mesh moved those by up to 0.03 eV. A longer search found one lower site for that energy, of N by 0.18 eV, and a form of Se in Si that only a dense sheet can take.", "limits": "This is one ordered interface at 0 K, with one dopant atom in each cell. It has no steps, dislocations, vacancies, clusters or second phases, which can dominate a real sample, and nothing tests whether so much of the dopant would dissolve.", "interface": "Calculated figures here are r²SCAN's, unless another method is named. The slab has 30 Å of Si(111), at r²SCAN's lattice constant (a = 5.444 Å), under 14 Å of SiO₂. The oxide is one small network of SiO₄ tetrahedra, of about 2.4 g/cm³ on average, which stands in for the glass but repeats with the cell. The middle of its widest cage is about 2.8 Å from the nearest atom. No bond dangles, and hydrogen closes both outer faces. The cell has four Si atoms that bond both to O and to the semiconductor, with which they are counted. They lie in one plane, and each has one O neighbour. It is from 256 networks that were annealed by switching bonds under a model of springs. Of the denser ones with this bonding, the learned potential PET-MAD picked and annealed four of low energy, and r²SCAN's energies chose among those. A real interface has many local structures, and this is only one. It was relaxed in r²SCAN with its top free, and its outer atoms at both ends are held from then on. Two dozen coolings of 3 ps with PET-MAD, which began at 700 to 1900 K, reached no lower structure (by more than 0.015 eV, once r²SCAN had relaxed the nearest).", "definitions": "The segregation energy is that of the cell with In on the lowest site found at the interface, less that with it on the lowest found in one side's interior, both in place of Si. It is negative where the dopant prefers the interface, which reaches from about 4.3 Å under the boundary to 2.9 Å over it. The boundary is the height at which Si, below, meets SiO₂. The energies in sites count from that lowest site at the interface. Every cell is neutral and has one dopant, so in an interior too the dopants form a sheet. Its carriers can pass to the other side, 1 to 2 nm away, so that reference isn't a bulk crystal's at a set Fermi level. The shift, or potential step, is the rise that the dopant gives to the bands of SiO₂ against those of Si, from the electrostatic potential at each side's deep atoms. In was also tried in place of O or as an interstitial, with DFT only where the potential put that near the lowest. Sites that replace different atoms are compared at the chemical potentials that the crystals Si and SiO₂ set, which is the oxygen-poor limit, with silica or germania in the quartz form.", "warnings": ["Some of these results are doubtful; see the notes after them."], "dopant_density_in_1e14_per_cm2": 1.95, "segregation_energy_eV": {"from the interior of Si": {"r2SCAN": -0.43, "HSE06": -0.41}, "from the interior of SiO₂": {"r2SCAN": null, "HSE06": null}}, "potential_step_eV": {"r2SCAN": 0.13, "HSE06": 0.13}, "lowest_site_at_the_interface": {"relaxed_in": "r2SCAN", "place": "the third atomic layer of Si", "sort": "in place of Si", "height_over_the_boundary_A": -3.7, "neighbours": "4 Si at 2.56 to 2.57 Å", "replaces_atom": 11}, "partition_energy_eV": {"inside SiO₂ less inside Si": {"r2SCAN": null, "HSE06": null}}, "at_a_lower_density_in_r2SCAN": {"dopant_density_in_1e14_per_cm2": 0.49, "segregation_energy_eV": {"from the interior of Si": -0.48, "from the interior of SiO₂": null}, "potential_step_eV": 0.05, "neighbours_at_the_interface": "4 Si at 2.54 to 2.58 Å"}, "sites": [{"relaxed_in": "r2SCAN", "place": "the interior of Si", "sort": "in place of Si", "height_over_the_boundary_A": -13.3, "neighbours": "4 Si at 2.51 to 2.54 Å", "replaces_atom": 33, "counts_as_the_interface": false, "energy_eV": {"r2SCAN": 0.43, "HSE06": 0.41}, "raises_the_upper_ends_levels_against_the_lowers_by_eV": {"r2SCAN": 0.11}}, {"relaxed_in": "r2SCAN", "place": "the sixth atomic layer of Si", "sort": "in place of Si", "height_over_the_boundary_A": -7.9, "neighbours": "4 Si at 2.53 to 2.54 Å", "replaces_atom": 22, "counts_as_the_interface": false, "energy_eV": {"r2SCAN": 0.34}, "raises_the_upper_ends_levels_against_the_lowers_by_eV": {"r2SCAN": -0.15}}, {"relaxed_in": "r2SCAN", "place": "the third atomic layer of Si", "sort": "in place of Si", "height_over_the_boundary_A": -3.8, "neighbours": "4 Si at 2.52 to 2.54 Å", "replaces_atom": 12, "counts_as_the_interface": true, "energy_eV": {"r2SCAN": 0.39}, "potential_step_eV": {"r2SCAN": 0.2}}, {"relaxed_in": "r2SCAN", "place": "the third atomic layer of Si", "sort": "in place of Si", "height_over_the_boundary_A": -3.8, "neighbours": "4 Si at 2.53 to 2.55 Å", "replaces_atom": 10, "counts_as_the_interface": true, "energy_eV": {"r2SCAN": 0.25}, "potential_step_eV": {"r2SCAN": 0.09}}, {"relaxed_in": "r2SCAN", "place": "the third atomic layer of Si", "sort": "in place of Si", "height_over_the_boundary_A": -3.7, "neighbours": "4 Si at 2.56 to 2.57 Å", "replaces_atom": 11, "counts_as_the_interface": true, "energy_eV": {"r2SCAN": 0.0, "HSE06": 0.0}, "potential_step_eV": {"r2SCAN": 0.13, "HSE06": 0.13}}, {"relaxed_in": "r2SCAN", "place": "the second atomic layer of Si", "sort": "in place of Si", "height_over_the_boundary_A": -1.5, "neighbours": "4 Si at 2.52 to 2.58 Å", "replaces_atom": 7, "counts_as_the_interface": true, "energy_eV": {"r2SCAN": 0.21}, "potential_step_eV": {"r2SCAN": -0.16}}, {"relaxed_in": "r2SCAN", "place": "the first atomic layer of Si", "sort": "in place of Si", "height_over_the_boundary_A": -0.6, "neighbours": "1 O at 2.03 Å and 3 Si at 2.55 to 2.58 Å", "replaces_atom": 3, "counts_as_the_interface": true, "energy_eV": {"r2SCAN": 0.65}, "potential_step_eV": {"r2SCAN": 0.59}}, {"relaxed_in": "r2SCAN", "place": "the interior of SiO₂", "sort": "in place of Si", "height_over_the_boundary_A": 6.9, "neighbours": "4 O at 1.99 to 2.02 Å", "replaces_atom": 86, "moment_muB": {"r2SCAN": 0.6}, "counts_as_the_interface": false, "energy_eV": {"r2SCAN": 6.09}, "raises_the_upper_ends_levels_against_the_lowers_by_eV": {"r2SCAN": 2.64}}, {"relaxed_in": "r2SCAN", "place": "the interior of SiO₂", "sort": "in place of Si", "height_over_the_boundary_A": 8.5, "neighbours": "4 O at 1.97 to 2.02 Å", "replaces_atom": 88, "largest_move_of_another_atom_A": 1.3, "moment_muB": {"r2SCAN": 0.6}, "counts_as_the_interface": false, "energy_eV": {"r2SCAN": 5.97}, "raises_the_upper_ends_levels_against_the_lowers_by_eV": {"r2SCAN": 2.83}}, {"relaxed_in": "r2SCAN", "place": "the interior of SiO₂", "sort": "as an interstitial", "height_over_the_boundary_A": 9.6, "neighbours": "5 O at 2.61 to 3.07 Å", "moment_muB": {"r2SCAN": 0.8}, "counts_as_the_interface": false, "energy_eV": {"r2SCAN": 1.4}, "raises_the_upper_ends_levels_against_the_lowers_by_eV": {"r2SCAN": -2.14}}, {"relaxed_in": "r2SCAN", "place": "the interior of SiO₂", "sort": "as an interstitial", "height_over_the_boundary_A": 9.7, "neighbours": "5 O at 2.68 to 3.08 Å", "moment_muB": {"r2SCAN": 0.8}, "counts_as_the_interface": false, "energy_eV": {"r2SCAN": 1.4}, "raises_the_upper_ends_levels_against_the_lowers_by_eV": {"r2SCAN": -2.18}}], "change_in_an_electrons_potential_energy": {"about": "In r²SCAN, with the dopant on that lowest site: the median over the other atoms in slices of 4 Å, against the deep atoms of Si.", "height_over_the_boundary_A": [-29, -26, -22, -18, -14, -11, -6, -2, 2, 6, 10, 13], "eV": [0.0, 0.0, 0.0, 0.0, 0.0, 0.0, 0.01, 0.09, 0.13, 0.13, 0.13, 0.13]}, "why_null": ["For r²SCAN's segregation energy from SiO₂, HSE06's segregation energy from SiO₂, r²SCAN's partition energy, HSE06's partition energy and the lower density's energy from SiO₂: inside SiO₂ the dopant trades charge with Si, so that its energy there is largely that of charging the slab, and depends on its depth."], "structures": {"about": "Cartesian positions in Å, both relaxed in r²SCAN. The doped one has the lowest site at the interface, and began from PET-MAD's relaxed structure. Atoms count from 1.", "cell": [[7.6995, 0.0, 0.0], [-3.8497, 6.668, 0.0], [0.0, 0.0, 59.3645]], "boundary_z": 37.83, "held_atoms": [73, 74, 75, 76, 77, 78, 79, 80, 81, 82, 83, 84, 85, 87, 95, 97, 102, 103, 104, 105, 106, 133, 135, 136, 137], "clean": ["Si -0.003 0.026 36.989", "Si 1.909 3.301 36.971", "Si -1.857 3.451 37.050", "Si -0.095 6.568 37.022", "Si 0.038 4.425 36.076", "Si 3.847 4.451 36.265", "Si 5.708 1.147 36.424", "Si 1.915 1.099 36.168", "Si 0.008 4.441 33.764", "Si 3.843 4.448 33.896", "Si 5.740 1.131 33.997", "Si 1.921 1.112 33.829", "Si 3.852 2.231 33.096", "Si 1.938 5.596 33.103", "Si -1.942 5.554 33.063", "Si -0.036 2.196 33.088", "Si 3.852 2.227 30.738", "Si 1.931 5.580 30.741", "Si -1.939 5.557 30.711", "Si -0.023 2.209 30.729", "Si 7.694 0.002 29.917", "Si 1.913 3.341 29.978", "Si 5.767 3.334 29.932", "Si 3.845 0.005 29.950", "Si 7.693 0.003 27.568", "Si 1.916 3.339 27.609", "Si 5.768 3.335 27.578", "Si 3.845 0.004 27.591", "Si -0.004 4.449 26.805", "Si 3.838 4.444 26.799", "Si 5.766 1.114 26.792", "Si 1.921 1.120 26.804", "Si -0.004 4.448 24.446", "Si 3.841 4.445 24.442", "Si 5.767 1.114 24.437", "Si 1.921 1.117 24.445", "Si 3.843 2.225 23.651", "Si 1.918 5.559 23.653", "Si -1.931 5.560 23.663", "Si -0.005 2.226 23.657", "Si 3.845 2.225 21.294", "Si 1.920 5.558 21.296", "Si -1.930 5.559 21.303", "Si -0.004 2.225 21.299", "Si -0.004 0.002 20.513", "Si 1.919 3.336 20.510", "Si -1.929 3.337 20.513", "Si 3.844 0.002 20.512", "Si -0.003 0.002 18.155", "Si 1.921 3.336 18.153", "Si -1.928 3.336 18.155", "Si 3.845 0.001 18.154", "Si -0.004 4.447 17.367", "Si 3.846 4.447 17.368", "Si 5.771 1.113 17.369", "Si 1.921 1.113 17.367", "Si -0.003 4.447 15.009", "Si 3.847 4.447 15.010", "Si 5.772 1.113 15.011", "Si 1.922 1.113 15.010", "Si 3.847 2.224 14.224", "Si 1.922 5.558 14.224", "Si -1.928 5.558 14.223", "Si -0.003 2.224 14.224", "Si 3.848 2.223 11.867", "Si 1.923 5.558 11.867", "Si -1.927 5.557 11.866", "Si -0.002 2.223 11.867", "Si 7.698 0.001 11.080", "Si 1.923 3.335 11.080", "Si 5.773 3.335 11.080", "Si 3.848 0.001 11.080", "Si 0.000 0.000 8.728", "Si 1.925 3.334 8.728", "Si -1.925 3.334 8.728", "Si 3.850 0.000 8.728", "Si 0.000 4.445 7.942", "Si 3.850 4.445 7.942", "Si 5.775 1.111 7.942", "Si 1.925 1.111 7.942", "H 0.000 4.445 6.457", "H 3.850 4.445 6.457", "H 5.775 1.111 6.457", "H 1.925 1.111 6.457", "Si 2.287 1.168 51.659", "Si 2.491 3.436 44.731", "Si 1.581 5.508 50.801", "Si 3.311 1.171 46.487", "Si -0.495 3.458 43.922", "Si 3.984 6.159 40.111", "Si -1.504 6.296 43.937", "Si 6.313 1.844 46.240", "Si -1.431 3.344 48.886", "Si 3.271 2.044 42.216", "Si -0.104 3.111 51.699", "Si 1.782 3.826 40.104", "Si 3.868 3.603 50.452", "Si -0.815 6.386 49.168", "Si 3.232 6.323 44.504", "Si -0.975 5.029 39.561", "Si 6.200 1.301 42.102", "H -1.187 3.105 52.683", "H 4.755 4.374 51.335", "H 2.774 0.407 52.812", "H 2.295 6.449 51.670", "O 2.065 0.166 50.391", "O 0.715 6.342 49.714", "O -0.356 0.714 45.705", "O -2.202 5.630 40.468", "O 1.002 3.012 44.299", "O 2.234 2.674 41.144", "O 4.702 1.626 41.550", "O -0.373 6.230 38.627", "O 2.866 2.672 46.100", "O 1.775 3.212 38.610", "O 2.524 5.002 45.069", "O -0.909 2.472 47.642", "O 3.476 3.057 43.483", "O 0.186 0.079 38.617", "O 0.293 4.436 40.406", "O 2.616 4.533 50.013", "O 2.847 0.781 47.976", "O -1.190 4.918 48.621", "O -3.062 5.897 43.852", "O -1.621 3.825 38.657", "O -0.893 2.714 42.561", "O -0.567 5.029 43.649", "O 2.921 4.956 40.202", "O 2.675 0.153 45.421", "O 4.912 1.086 46.415", "O 6.100 0.307 43.385", "O -1.481 3.035 45.142", "O 0.621 4.569 51.729", "O 2.603 0.710 42.792", "O 3.382 2.294 51.261", "O 0.907 1.902 52.067", "O -0.637 2.844 50.195", "O 4.677 3.134 49.123", "O 7.243 0.670 41.044"], "doped": ["Si 0.000 0.022 37.044", "Si 1.894 3.311 36.957", "Si -1.883 3.456 37.112", "Si -0.126 6.578 37.097", "Si 0.012 4.436 36.094", "Si 3.834 4.456 36.240", "Si 5.685 1.148 36.669", "Si 1.899 1.106 36.153", "Si -0.002 4.443 33.761", "Si 3.837 4.444 33.859", "In 5.733 1.127 34.104", "Si 1.917 1.114 33.800", "Si 3.753 2.285 32.966", "Si 1.934 5.490 32.971", "Si -1.947 5.554 33.006", "Si 0.046 2.243 32.960", "Si 3.827 2.237 30.630", "Si 1.925 5.546 30.631", "Si -1.941 5.555 30.647", "Si 0.001 2.225 30.622", "Si 7.694 -0.001 29.838", "Si 1.914 3.337 29.800", "Si 5.765 3.336 29.849", "Si 3.840 0.001 29.865", "Si 7.694 -0.001 27.481", "Si 1.917 3.335 27.455", "Si 5.767 3.335 27.488", "Si 3.842 0.000 27.499", "Si -0.012 4.450 26.693", "Si 3.847 4.447 26.687", "Si 5.766 1.111 26.703", "Si 1.921 1.107 26.691", "Si -0.009 4.448 24.335", "Si 3.847 4.446 24.330", "Si 5.768 1.111 24.342", "Si 1.921 1.108 24.333", "Si 3.845 2.222 23.548", "Si 1.919 5.558 23.551", "Si -1.931 5.557 23.540", "Si -0.006 2.223 23.554", "Si 3.846 2.222 21.190", "Si 1.920 5.557 21.192", "Si -1.929 5.557 21.185", "Si -0.005 2.223 21.194", "Si -0.006 0.001 20.404", "Si 1.920 3.334 20.406", "Si -1.929 3.333 20.403", "Si 3.846 0.000 20.402", "Si -0.004 0.001 18.046", "Si 1.921 3.334 18.047", "Si -1.928 3.333 18.045", "Si 3.847 0.000 18.044", "Si -0.003 4.445 17.259", "Si 3.846 4.446 17.260", "Si 5.771 1.112 17.257", "Si 1.921 1.112 17.259", "Si -0.002 4.445 14.901", "Si 3.847 4.445 14.902", "Si 5.772 1.111 14.900", "Si 1.922 1.112 14.901", "Si 3.847 2.223 14.114", "Si 1.922 5.557 14.114", "Si -1.927 5.557 14.115", "Si -0.002 2.223 14.114", "Si 3.848 2.223 11.757", "Si 1.924 5.557 11.756", "Si -1.926 5.557 11.757", "Si -0.001 2.223 11.756", "Si 7.698 0.000 10.970", "Si 1.923 3.334 10.970", "Si 5.773 3.334 10.970", "Si 3.848 0.000 10.970", "Si 0.000 0.000 8.617", "Si 1.925 3.334 8.617", "Si -1.925 3.334 8.617", "Si 3.850 0.000 8.617", "Si 0.000 4.445 7.831", "Si 3.850 4.445 7.831", "Si 5.775 1.111 7.831", "Si 1.925 1.111 7.831", "H 0.000 4.445 6.346", "H 3.850 4.445 6.346", "H 5.775 1.111 6.346", "H 1.925 1.111 6.346", "Si 2.287 1.168 51.659", "Si 2.494 3.435 44.721", "Si 1.581 5.508 50.801", "Si 3.312 1.167 46.484", "Si -0.494 3.456 43.916", "Si 4.012 6.130 40.155", "Si -1.501 6.292 43.939", "Si 6.315 1.844 46.238", "Si -1.430 3.345 48.885", "Si 3.275 2.043 42.211", "Si -0.104 3.111 51.699", "Si 1.784 3.818 40.101", "Si 3.868 3.603 50.452", "Si -0.814 6.387 49.167", "Si 3.235 6.321 44.502", "Si -0.997 5.028 39.629", "Si 6.202 1.297 42.097", "H -1.187 3.105 52.683", "H 4.755 4.374 51.335", "H 2.774 0.407 52.812", "H 2.295 6.449 51.670", "O 2.065 0.166 50.391", "O 0.715 6.343 49.714", "O -0.355 0.712 45.704", "O -2.198 5.593 40.592", "O 1.005 3.010 44.289", "O 2.239 2.656 41.129", "O 4.703 1.619 41.545", "O -0.443 6.242 38.690", "O 2.867 2.665 46.088", "O 1.775 3.226 38.597", "O 2.526 5.000 45.068", "O -0.910 2.472 47.641", "O 3.478 3.068 43.469", "O 0.339 -0.010 38.648", "O 0.298 4.422 40.420", "O 2.615 4.533 50.013", "O 2.849 0.784 47.976", "O -1.189 4.918 48.621", "O -3.059 5.896 43.851", "O -1.671 3.860 38.709", "O -0.895 2.710 42.557", "O -0.565 5.027 43.644", "O 2.920 4.952 40.212", "O 2.676 0.139 45.428", "O 4.913 1.086 46.411", "O 6.105 0.303 43.380", "O -1.476 3.034 45.139", "O 0.621 4.569 51.729", "O 2.609 0.716 42.805", "O 3.382 2.294 51.261", "O 0.907 1.902 52.067", "O -0.637 2.844 50.195", "O 4.677 3.135 49.123", "O 7.239 0.670 41.031"]}, "notes_on_the_results": {"warnings": ["The doped cell has a partly filled band. So its step includes the band bending in Si by any carriers that balance the dopant's charge, and isn't a change in the band offset."]}, "run_times": ["r²SCAN relaxation in our DFT code, 45 runs (139 to 140 atoms): 63 to 1,113 s each on 16 vCPUs (AMD EPYC).", "search of the dopant's sites with the learned potential PET-MAD (139 atoms): 364 s on 16 vCPUs (Intel Xeon).", "r²SCAN single point in our DFT code, 22 runs (2 to 139 atoms): 4 to 532 s each on 16 vCPUs (AMD EPYC, Intel Xeon).", "r²SCAN single point in our DFT code, 7 runs (139 to 556 atoms): 184 to 689 s each on 32 vCPUs (AMD EPYC).", "HSE06 single point in our DFT code, 6 runs (139 atoms): 87 to 188 s each on 16 vCPUs (AMD EPYC).", "r²SCAN relaxation in our DFT code, 3 runs (556 atoms): 221 to 795 s each on 32 vCPUs (AMD EPYC).", "r²SCAN band edges of a bulk crystal in our DFT code, 2 runs (2 atoms): 4 to 5 s each on 16 vCPUs (AMD EPYC).", "HSE06 band edges of a bulk crystal in our DFT code (2 atoms): 6 s on 16 vCPUs (AMD EPYC)."]}